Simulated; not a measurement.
{"formula": "NaCe3GeS7", "space_group": "P6_3", "property": "magnetic ground state among collinear orders", "method": {"name": "r²SCAN", "program": "dft", "known_error": "On compounds of Ce, Yb and the actinides in our tests, it told rightly whether a magnet has a net moment or is an antiferromagnet in 29 of 41, and gave moments to 30 of 43 that have no magnetic order."}, "notes": ["The moments are spins alone, and a site's is that within a sphere whose radius is about 0.4 of its atom's shortest bond.", "r²SCAN leaves the 4f electron of trivalent Ce at the Fermi level, which can make an insulator a metal. A partly filled 4f shell has several states in r²SCAN, and a calculation can end in one that is up to 0.1 eV per atom above the lowest.", "The moment on Ce is the spin alone, without the orbital moment, which opposes the spin and is usually larger."], "caution": "Some of these results are doubtful; see the notes after them.", "values": {"magnetic_order": "ferromagnetic", "kind_of_order_is_decided_in_this_method": false, "net_moment_μB_per_formula_unit": 3.0, "magnetisation_T": 0.13, "site_moments_μB": {"Ce": 0.99}, "list_of_orders": [{"order": "parallel spins", "energy_meV_per_magnetic_atom": 0}, {"order": "spins opposed in 1/3 of the Ce–Ce pairs at 4.40 Å, 1/3 at 4.85 Å, 1/3 at 5.62 Å, 1/3 at 5.67 Å and none at 5.88 Å", "energy_meV_per_magnetic_atom": 0.2}, {"order": "spins opposed in half of the Ce–Ce pairs at 4.40 Å, 1/3 at 4.85 Å, half at 5.62 Å, 2/3 at 5.67 Å and all at 5.88 Å", "energy_meV_per_magnetic_atom": 0.3}, {"order": "spins opposed in 2/3 of the Ce–Ce pairs at 4.40 Å, 2/3 at 4.85 Å, 1/3 at 5.62 Å, 2/3 at 5.67 Å and none at 5.88 Å", "energy_meV_per_magnetic_atom": 0.4}]}, "structure": {"cell": {"a": 10.347, "c": 5.877}, "sites": [["Na", "2a", 0, 0, 0], ["Ce", "6c", 0.1278, 0.3603, 0.2699], ["Ge", "2b", "1/3", "2/3", 0.8541], ["S", "2b", "1/3", "2/3", 0.4815], ["S", "6c", 0.0907, 0.2562, 0.748], ["S", "6c", 0.1081, 0.587, 0.0053]], "relaxed_in": "r²SCAN", "starting_structure": "a calculated one from the Materials Project"}, "ground_state": {"method": "r²SCAN", "program": "dft", "energy_above_hull_meV_per_atom": 2}, "notes_on_the_results": {"notes": ["By their coarse meshes of k-points, the list's energies can be several meV off.", "The lowest orders that were compared lie within 1 meV per magnetic atom of each other, so in this method the crystal would order only below about 10 K, if at all, unless other pairs of spins couple more strongly.", "The magnetic order is undecided, since the lowest states are too close to rank with confidence. One of them has a net moment of 2.0 μB per formula unit, and the values are for another. The pairs that S bridges at over 140° are Ce–S–Ce at 5.67 Å (152°) and 5.88 Å (144°).", "This is the lowest state found from 14 collinear starts. The list's distances and energies, per Ce, are from rougher runs with fewer k-points, on the structure relaxed from parallel spins. With the full k-points, and relaxed only where that promised a gain, the best other state lies 0.2 meV per Ce higher. In the rougher runs, an opposed order at +0.3 meV per Ce has a gap in r²SCAN that is 0.07 eV wider than parallel spins'. The list leaves out further states, from +0.4 up.", "Beside the open 4f shell of trivalent Ce, the gap in r²SCAN usually opens at the 4f levels, and one of this size was typically a third of HSE06's in our tests."]}}